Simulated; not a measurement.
{"formula": "HfTiNi2", "space_group": "R-3m", "property": "orbital make-up of the electronic states", "method": {"name": "r²SCAN, with Löwdin's projections of the states", "program": "our DFT code", "known_error": "In our tests on 61 crystals, our DFT code and VASP agreed within 0.05 eV on a centre and 1 point on a share nine times in ten, but another choice of orbitals often changes a share by 10 to 60% of itself, and typically moves a centre by 0.1 eV, or by 0.3 for an early metal's d and 0.7 for a metal's p."}, "notes": ["Our DFT code projects the states on free atoms' orbitals, made orthogonal by Löwdin's method, and our own script averages over energy, so counts and shares are approximate.", "A shell's centre is the mean energy of the middle 80% of its filled states, over all its element's atoms, and its marks are the means around their 10% and 90% points. Its count includes its share of the bonds, so a formally empty shell has one too.", "Energies are from the Fermi level, and states are counted down to −12 eV, or −17 for Hf 5d and Ti 3d. A shell may have gaps between its marks, so its centre is a mean and needn't be a level. Weight in a distant band can pull a mark far out, and the centre too.", "Densities of states are of both spins, and are converged to about 5%, except beside narrow peaks and in dips. Those at the Fermi level are averaged over about 0.1 eV, so beside a steep edge they take in its tail.", "The rest of the states lies in shells that aren't named, such as most elements' outer s, or in no orbital, as between the atoms. Most metals' empty p shells aren't projected on, so their neighbours' counts and shares take in part of that weight.", "These states are calculated without spin–orbit coupling, which would split Hf 5d."], "structure": {"cell": {"a": 4.162, "c": 11.998}, "sites": [["Hf", "3a", 0, 0, 0], ["Ti", "3b", 0, 0, 0.5], ["Ni", "6c", 0, 0, 0.2173]], "relaxed_in": "r²SCAN", "starting_structure": "a calculated one from the Alexandria database"}, "values": {"filled_shells": {"Hf 5d": {"electrons_per_atom": 3.2, "centre_eV": -2.52, "lower_mark_eV": -4.5, "upper_mark_eV": -0.5}, "Ti 3d": {"electrons_per_atom": 2.9, "centre_eV": -2.22, "lower_mark_eV": -4.2, "upper_mark_eV": -0.4}, "Ni 3d": {"electrons_per_atom": 8.8, "centre_eV": -2.51, "lower_mark_eV": -3.7, "upper_mark_eV": -1.4}}, "states_at_the_fermi_level_per_eV_per_atom": 0.52, "mean_states_per_eV_per_atom_in_ranges_from_the_fermi_level": {"−1.5 to 0 eV": 0.77, "−0.3 to 0 eV": 0.56, "0 to 0.3 eV": 0.82, "0 to 1.5 eV": 0.94}, "shares_at_the_fermi_level_percent": {"Ti 3d": 37, "Ni 3d": 23, "Hf 5d": 19, "the rest": 22}, "states_at_the_fermi_level_per_eV_per_atom_of_its_element": {"Hf 5d": 0.39, "Ti 3d": 0.77, "Ni 3d": 0.23}}, "ground_state": {"method": "r²SCAN", "program": "our DFT code", "energy_above_hull_meV_per_atom": 62, "magnetic_order": "none"}, "notes_on_the_results": {"notes": ["Within 1.5 eV of the Fermi level the density of states, per eV and atom and averaged over about 0.1 eV, is highest (1.28) at +0.65 eV. Within 1.5 eV of the Fermi level it is lowest (0.51) at −0.05 eV.", "The remaining notes are on the crystal's structure and ground state.", "Another structure of this formula, one from Alexandria in space group P2_1/m, lies 61 meV per atom below the crystal."]}, "run_times": {"this_property": ["Our DFT code, r²SCAN single point with density of states (4 atoms, 10×10×10 k-mesh, 19×19×19 k-mesh for the density of states): 59 s on 4 vCPUs (Intel Xeon)."]}}